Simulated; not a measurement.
{"formula": "Li4HoTm3S8", "space_group": "R-3m", "property": "relaxed structure and formation energy", "method": {"name": "r²SCAN", "program": "our DFT code", "known_error": "On compounds of trivalent lanthanides with 4f in the core in our tests, it missed measured volumes by 1.5% and five formation enthalpies by 0.1 eV per atom on average. Its competing phases and elements may have used any of our builds. Put on one zero, their energies agreed within 0.13 meV per atom in nine of ten, but about one magnetic run in fifty ended in another state."}, "notes": ["A learned potential took the relaxation's first steps, and DFT finished it. No distortion of lower symmetry was looked for, except any that an order of spins or orbitals brings, so the crystal may be unstable against one.", "The hull is built from a list of measured and predicted phases of these elements, in the same method. Most of those were relaxed by a learned potential and then loosely by DFT, which in a few left the potential's cell as it was.", "A label such as Li1 counts that element's sites, in the structure's order.", "The formation energy is relative to bcc Li, hcp Ho (taken without spin, though weak 5d moments would lower that metal by about 20 meV per atom in r²SCAN with 4f frozen), hcp Tm (taken without spin, though weak 5d moments would lower that metal by about 25 meV per atom in r²SCAN with 4f frozen) and orthorhombic S₈.", "Our list of phases has no other structure of this formula, so none was compared.", "Ho and Tm are calculated as trivalent, with their 4f electrons held in the core, so those moments and levels are left out. Their PAW files are pslibrary's, regenerated with an added f projector that was set by agreement with VASP.", "Holding 4f in the core leaves false steps in formation energy from one lanthanide to the next. The energy above the hull mostly cancels these steps. A frozen 4f shell overstates the lanthanides' contraction. In our r²SCAN tests against measured cells, insulators' volumes were typically 2% too large with Pr or Nd and 1 to 2% too small with Dy to Tm, against 0.5% too large with Y, La or Lu. Tm's empty 4f level may really lie below the conduction band, and narrow the gap.", "The gap in r²SCAN is usually too narrow, unless a real 4f level lies inside it."], "caution": "Some of these results are doubtful; see the notes after them.", "structure": {"cell": {"a": 7.71, "c": 18.456}, "sites": [["Li", "3a", 0, 0, 0], ["Li", "9e", 0.5, 0, 0], ["Ho", "3b", 0, 0, 0.5], ["Tm", "9d", 0.5, 0, 0.5], ["S", "6c", 0, 0, 0.2488], ["S", "18h", 0.1656, 0.8344, 0.0842]], "relaxed_in": "r²SCAN", "before_relaxation": {"source": "a calculated one from the Alexandria database", "space_group": "R-3m", "cell": {"a": 7.735, "c": 18.484}, "sites": [["Li", "3a", 0, 0, 0], ["Li", "9e", 0.5, 0, 0], ["Ho", "3b", 0, 0, 0.5], ["Tm", "9d", 0.5, 0, 0.5], ["S", "6c", 0, 0, 0.2492], ["S", "18h", 0.1657, 0.8343, 0.0838]]}}, "values": {"formation_energy_eV_per_atom": -2.139, "energy_above_hull_meV_per_atom": 0, "band_gap_eV": 2.42, "density_g_per_cm3": 5.01, "volume_Å3_per_atom": 19.79, "magnetic_order_without_4f_moments": "none", "dimensions_of_bonding": 3, "is_polar": false, "nearest_neighbours_Å": {"Tm–S": 2.69, "Li–S": 2.7, "Ho–S": 2.71}, "neighbours": {"Li1": "6 S at 2.70 Å [LiS₆ octahedron]", "Li2": "6 S at 2.72 Å [LiS₆ octahedron]", "Ho": "6 S at 2.71 Å [HoS₆ octahedron]", "Tm": "6 S at 2.69 Å [TmS₆ octahedron]", "S1": "3 Tm at 2.69 Å and 3 Li at 2.72 Å", "S2": "2 Tm at 2.69 Å, 3 Li (1 at 2.70 and 2 at 2.72 Å) and 1 Ho at 2.71 Å"}, "shortest_distances_of_other_pairs_Å": {"Li–Ho": 3.8, "Li–Tm": 3.8, "Li–Li": 3.85, "Ho–Tm": 3.85, "Tm–Tm": 3.85}, "lowest_mixture_of_other_formulas": [{"formula": "LiTmS2", "space_group": "R-3m", "share_of_atoms": 0.75, "formation_energy_eV_per_atom": -2.141, "structure_is_by_analogy": true}, {"formula": "LiHoS2", "space_group": "R-3m", "share_of_atoms": 0.25, "formation_energy_eV_per_atom": -2.132, "structure_is_from": "the Materials Project"}], "energy_above_that_mixture_meV_per_atom": 0}, "notes_on_the_results": {"notes": ["Through its 6 S, Li1 shares edges with 6 Li and 6 Tm, and corners with 6 Ho. Through its 6 S, Li2 shares edges with 6 Li, 2 Ho and 4 Tm, and corners with 6 Tm. Through its 6 S, Ho shares edges with 6 Li and 6 Tm, and corners with 6 Li. Through its 6 S, Tm shares edges with 6 Li, 2 Ho and 4 Tm, and corners with 6 Li.", "No moments survive from a start with parallel spins.", "Whether the band gap is direct is left open, since the calculated cell is nearly 4 copies of a smaller one, whose bands it folds together."]}, "run_times": {"relaxation_and_ground_state": ["The learned potential PET-OMat, first guess at the structure, which DFT may not use (16 atoms): 7 s on 4 vCPUs (AMD EPYC).", "Our DFT code, r²SCAN single point, 2 runs (16 atoms): 12 s (3×3×3 k-mesh, spin-polarised) and 16 s (5×5×5 k-mesh) on 4 vCPUs (Intel Xeon).", "Our DFT code, r²SCAN relaxation (16 atoms, 3×3×3 k-mesh, 6 steps): 14 s on 4 vCPUs (Intel Xeon).", "Our DFT code, r²SCAN single point with band energies (16 atoms, 3×3×3 k-mesh, bands at 49 k-points): 11 s on 16 vCPUs (Intel Xeon).", "Our DFT code, r²SCAN single point with band energies (16 atoms, 3×3×3 k-mesh, bands at 15 k-points): 18 s on 4 vCPUs (Intel Xeon).", "Together these used 7.4 vCPU-minutes."]}}